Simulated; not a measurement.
{"formula": "Dy2CdGe2", "space_group": "P4/mbm", "property": "Seebeck coefficient against doping and temperature", "of": {"carriers": "holes"}, "method": {"name": "Boltzmann equation at a constant relaxation time, on r²SCAN's bands with spin–orbit coupling", "program": "VASP 6.6.1 and BoltzTraP2 26.3.1", "known_error": "In our tests on six undoped semimetals at 300 K, it had the wrong sign in four, and missed the measured coefficients by 9 to 177 μV/K. In later tests with our DFT code on ScAs and WSi₂, whose bands overlap by over 1 eV, it had the right signs, and missed their small coefficients by up to 7 μV/K. Our only test on a doped crystal whose bands overlap by over 0.1 eV in r²SCAN was Cu₃SbSe₄, which is really a semiconductor, and there it missed measured coefficients by up to 340 μV/K."}, "notes": ["The bands are VASP's, with its own PAW files, since our DFT code can't give spin–orbit coupling with the PAW files that we made to hold 4f in the core. So their gap without the coupling can differ from the ground state's.", "Each mass is that of one parabolic band with as many holes and the same conductivity or Seebeck coefficient. Those are of the holes alone, and count the undoped crystal's own among them.", "The values without an axis are for grains of all orientations side by side.", "While one sign of carrier conducts, the coefficient depends on how the relaxation time changes with energy, and not on its length. The second set of values has scattering in proportion to the density of states, which in doped crystals missed measurements by more, nearly always falling short, and sometimes had the wrong sign. Among undoped semimetals it had the measured sign in CoSi, NbP, NbAs, TaAs and ScAs, but on r²SCAN's bands not in Fe₂VAl.", "Doping only moves the Fermi level in the static crystal's bands, which is crude at 10²¹ per cm³. Phonon drag and polarons are left out, and whether the crystal can be so doped or so heated isn't calculated.", "The remaining notes are on the crystal's structure and ground state.", "Dy is calculated as trivalent, with its 4f electrons held in the core, so their moment and levels are left out. Its PAW file is pslibrary's, regenerated with an added f projector that was set by agreement with VASP."], "caution": "Some of these results are doubtful; see the notes after them.", "structure": {"cell": {"a": 7.285, "c": 4.167}, "sites": [["Dy", "4g", 0.1789, 0.6789, 0], ["Cd", "2b", 0, 0, 0.5], ["Ge", "4h", 0.3792, 0.8792, 0.5]], "relaxed_in": "r²SCAN", "starting_structure": "a calculated one from the Materials Project"}, "values": {"net_doping_per_cm3": [1e+18, 1e+19, 1e+20, 1e+21], "seebeck_coefficient_microvolt_per_K": {"300 K": [0, 0, 0, 0], "600 K": [2, 2, 2, 2], "900 K": [6, 6, 6, 7]}, "seebeck_coefficient_with_scattering_by_density_of_states_microvolt_per_K": {"300 K": [0, 0, 0, 2], "600 K": [0, 0, 1, 3], "900 K": [2, 2, 2, 5]}, "seebeck_coefficient_by_axis_microvolt_per_K": {"a": {"300 K": [7, 7, 7, 8], "600 K": [17, 17, 17, 18], "900 K": [27, 27, 28, 29]}, "c": {"300 K": [-10, -10, -10, -12], "600 K": [-17, -17, -18, -22], "900 K": [-22, -22, -22, -28]}}, "conductivity_over_relaxation_time_1e18_per_ohm_m_s": {"300 K": [180, 180, 180, 180], "600 K": [180, 180, 180, 180], "900 K": [170, 170, 180, 180]}, "conductivity_over_relaxation_time_by_axis_1e18_per_ohm_m_s": {"a": {"300 K": [150, 150, 150, 160], "600 K": [150, 150, 150, 160], "900 K": [150, 150, 150, 160]}, "c": {"300 K": [230, 230, 230, 210], "600 K": [230, 230, 230, 210], "900 K": [230, 230, 220, 200]}}, "undoped_seebeck_coefficient_microvolt_per_K": {"300 K": 0, "600 K": 2, "900 K": 6}, "undoped_seebeck_coefficient_with_scattering_by_density_of_states_microvolt_per_K": {"300 K": 0, "600 K": 0, "900 K": 2}, "undoped_seebeck_coefficient_by_axis_microvolt_per_K": {"a": {"300 K": 7, "600 K": 17, "900 K": 27}, "c": {"300 K": -10, "600 K": -17, "900 K": -22}}, "undoped_conductivity_over_relaxation_time_1e18_per_ohm_m_s": {"300 K": 180, "600 K": 180, "900 K": 170}, "undoped_conductivity_over_relaxation_time_by_axis_1e18_per_ohm_m_s": {"a": {"300 K": 150, "600 K": 150, "900 K": 150}, "c": {"300 K": 230, "600 K": 230, "900 K": 230}}, "undoped_carriers_of_each_sign_per_cm3": {"300 K": 1.3e+21, "600 K": 1.3e+21, "900 K": 1.4e+21}, "fermi_level_below_the_valence_band_top_eV": {"300 K": [0.94, 0.94, 0.95, 1.02], "600 K": [0.94, 0.94, 0.95, 1.02], "900 K": [0.94, 0.94, 0.95, 1.02]}, "conductivity_mass_in_electron_masses": {"300 K": [0.34, 0.34, 0.35, 0.4], "600 K": [0.35, 0.35, 0.36, 0.41], "900 K": [0.37, 0.37, 0.38, 0.42]}, "seebeck_mass_in_electron_masses": {"300 K": [0.61, 0.61, 0.62, 0.7], "600 K": [0.65, 0.65, 0.66, 0.74], "900 K": [0.7, 0.7, 0.71, 0.78]}, "highest_power_factor_over_relaxation_time_1e10_W_per_m_K2_s": {"300 K": 0.001, "600 K": 0.11, "900 K": 0.98}, "doping_at_that_power_factor_per_cm3": {"300 K": 1e+21, "600 K": 1e+21, "900 K": 1e+21}, "seebeck_coefficient_at_that_power_factor_microvolt_per_K": {"300 K": 0, "600 K": 2, "900 K": 7}, "overlap_of_these_bands_eV": 1.3}, "ground_state": {"method": "r²SCAN", "program": "our DFT code", "energy_above_hull_meV_per_atom": 0, "magnetic_order_without_4f_moments": "none"}, "notes_on_the_results": {"notes": ["The undoped crystal's own electrons and holes change the coefficient by 10 μV/K or more up to 10²¹ per cm³ at 300 K, up to 10²¹ at 600 K and up to 10²¹ at 900 K, and the second set's often at heavier doping and lower temperature too. Those values hang on the overlap, and on giving electrons and holes the same relaxation time. r²SCAN can close a real gap. In our DFT code and without spin–orbit coupling, HSE06 gives these bands no gap.", "The bands have an overlap of 1.30 eV, against an overlap of 1.29 eV without spin–orbit coupling. A narrow gap or an overlap can change much with the method, and these results with it. The 4f electrons of Dy are held in the core. That leaves out their moments, which would scatter the carriers, and their levels, which may lie in the gap and trap them.", "Within 0.3 eV of their top, the valence bands have maxima at Z (one valley). Valleys with a barrier of under 15 meV between them count as one.", "BoltzTraP2 interpolated the bands from 710 k-points that symmetry leaves distinct, and misses further points in and around the overlap by about 3 meV.", "If the real crystal has a gap, even HSE06 may leave it too narrow or closed, since the structure was relaxed without one, which can move the bonds that set it.", "The undoped values hang on the overlap, and the coefficient above all on the assumption that electrons and holes have the same relaxation time.", "The highest power factor is sought among the dopings of 10¹⁷ to 10²¹ per cm³ that give the coefficient the carriers' own sign, and leave the Fermi level within 0.5 eV of the overlap. At 300, 600 and 900 K it is still rising at one of those limits. At 300, 600 and 900 K its coefficient is under 100 μV/K in size, so the carriers' own conduction of heat would leave a poor thermoelectric."]}, "run_times": {"this_property": ["VASP, r²SCAN single point, 2 runs (10 atoms): 67 s (24 k-points, light settings) and 5.0 min (216 k-points) on 4 vCPUs (AMD EPYC).", "VASP, r²SCAN single point with band energies (10 atoms, 192 k-points, bands at 78 k-points): 4.4 min on 16 vCPUs (AMD EPYC).", "VASP, r²SCAN+SOC single point with band energies, 4 runs (10 atoms, 224 k-points): from 16 min (bands at 30 k-points) to 78 min (bands at 260 k-points) on 16 vCPUs (Intel Xeon), summing to 3.7 h.", "BoltzTraP2, band interpolation and Boltzmann transport (10 atoms, 13 bands, 710 irreducible k-points): 22 s on 4 vCPUs (AMD EPYC).", "BoltzTraP2, band interpolation and search for valleys (10 atoms, 13 bands, 710 irreducible k-points): 16 s on 4 vCPUs (AMD EPYC).", "Together these used 60 vCPU-hours."]}}